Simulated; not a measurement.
{"material": "GaN with Ca on 16.7% of the cation sites and Hf on 16.7% of the cation sites, as a (0001) film at 0% biaxial strain", "series": ["GaN with 8 X on cation sites and 8 Hf on cation sites, in a cell of 48 formula units, as a film at 0% strain: the element X changes", "GaN with 8 Ca on cation sites and 8 X on cation sites, in a cell of 48 formula units, as a film at 0% strain: the element X changes", "GaN with n Ca on cation sites and n Hf on cation sites, in a cell of 48 formula units, as a film at 0% strain: the number n changes", "GaN with 8 Ca on cation sites and 8 Hf on cation sites, in a cell of 48 formula units, as a film: the strain changes"], "method": "Plane-wave PAW DFT in our DFT code, with static nuclei, in a neutral periodic cell of 48 formula units, Ga32Ca8Hf8N48. Structures were searched with the learned potential PET-MAD, which also proposed the steps, and relaxed on r²SCAN+rVV10's forces at the k-point (¼, ¼, ¼). Values in r²SCAN, PBEsol and LDA are each relaxed again in that functional, on its own lattice, and HSE06's are single points on the r²SCAN+rVV10 structures. Energies, gaps and charges are taken on four k-points that include Γ, after a search for lower electronic states, which also tries spin in the main method, and in the others if the gap is narrow. A gap is between the last filled and the first empty level there, a defect's included. The smooth cutoff is centred at 570 eV, or 510 eV in HSE06. The film is a bulk cell with no surfaces, whose plane is held at this strain from the same composition's stress-free wurtzite phase (positive is tensile). Its height is free. The cations are in one fixed quasi-random arrangement. Coordinations are Hoppe's effective ones, with their weighted bond lengths. The dopants' and vacancies' sites aren't searched again in the reversed state, so it can differ in energy. Uniform reversal is a climbing elastic band on which the columns of atoms along c are held in step. The atoms are otherwise free. A barrier is its top over the starting state. That top wasn't tested for a second unstable direction, so a lower way may lie beside it. The polarisation is half the charge that a reversal moves along c, by Berry phases. Those phases, and the images' and the reversed state's energies, are at (¼, ¼, ¼). The steepest slope is the field along c at which the band's own path would run downhill throughout. Nothing is relaxed in a field, so it only estimates the intrinsic coercive field. Real films switch by nuclei and moving walls, at lower fields. The free path holds no atoms, and its barrier depends on the cell's size. It was searched with PET-MAD, on which its way between the saddles rests. The other methods have only the saddle that is highest in the main one.", "known_errors": ["The checks against measurements give mean differences, for r²SCAN+rVV10 unless another method is named. Our marks were set beforehand. A value's is in brackets, and changes between compositions or stresses have to be within 50% of their size, with 80% going the right way.", "The polarisation, against the remanent one of AlScN, AlBN, AlYN, AlGdN, GaScN and ZnMgO films: 7% off on 15 values (mark 10%); the changes are 37% off; 6 of 6 go the right way. This met our marks.", "The steepest slope of a uniform reversal's energy against its polarisation, in stress-free cells, against alloy films' coercive fields: 4.0 times as large on 9 values (mark 50%). This missed our marks. In clamped AlScN it's 6 times. Films switch by nuclei and moving walls.", "That slope's relative changes, against those of coercive fields: the changes are 39% off; 12 of 14 go the right way. This met our marks.", "Barriers have no measured values. Other dopants weren't checked, nor the effects of vacancies.", "VASP's r²SCAN+rVV10 differs by 1% on 6 barriers (of 228 meV per formula unit on average).", "In undoped crystals, on 24 barriers (of 409 meV per formula unit on average), the differences from the RPA are 3% for r²SCAN+rVV10, 4% for r²SCAN, 8% for PBEsol, 4% for LDA and 2% for HSE06.", "The free path is searched twice, the second time harder, and the lower sound one is kept. ", "Our DFT code warns that the Berry phases' mesh is coarse, but 2×2×4 k-points changed 7 polarisations by 0.2% at most.", "Another quasi-random arrangement of the dopants changed 12 uniform barriers by 4% on average, and 19 meV per formula unit at most."], "starting_state": {"r²SCAN+rVV10": {"a_A": 3.348, "c_A": 5.286, "c_over_a": 1.579, "mean_u": 0.3856, "least_and_most_buckling_of_a_column_A": [0.3, 0.75], "volume_per_cation_site_A3": 25.65, "by_element": {"Ga": {"coordination": 3.9, "bond_A": 1.962, "bader_charge_e": 1.63}, "Ca": {"coordination": 4.0, "bond_A": 2.287, "bader_charge_e": 1.45}, "Hf": {"coordination": 4.0, "bond_A": 2.048, "bader_charge_e": 2.31}, "N": {"coordination": 3.6, "bond_A": 1.994, "bader_charge_e": -1.71}}, "mean_stress_in_the_plane_GPa": 0.0}, "gap_eV": {"r²SCAN+rVV10": 1.67, "HSE06": 2.46}}, "uniform_reversal": {"by the layered hexagonal structure": {"motion": "Each buckled layer flattens, and buckles the other way.", "polarisation_uC_per_cm2": {"r²SCAN+rVV10": 114.3, "r²SCAN": 114.2, "PBEsol": 114.4, "LDA": 116.4}, "steepest_slope_as_a_field_there_and_back_MV_per_cm": {"r²SCAN+rVV10": [27.1, 28.0], "r²SCAN": [27.6, 28.2], "PBEsol": [25.3, 26.1], "LDA": [25.4, 26.1]}, "r²SCAN+rVV10": {"anions'_mean_travel_against_the_cations_A": 1.205, "effective_charge_of_an_anion_over_that_travel_e": -3.04, "images": {"charge_switched_uC_per_cm2": [0.0, 2.8, 9.5, 25.2, 50.3, 80.7, 114.2, 143.2, 171.2, 196.8, 215.8, 225.0, 228.7], "largest_force_left_eV_per_A": 0.07}}, "top": {"r²SCAN+rVV10": {"a_A": 3.348, "c_A": 5.008, "c_over_a": 1.496, "mean_u": 0.5001, "least_and_most_buckling_of_a_column_A": [-0.03, 0.02], "volume_per_cation_site_A3": 24.3, "by_element": {"Ga": {"coordination": 3.2, "bond_A": 1.887, "bader_charge_e": 1.65}, "Ca": {"coordination": 4.2, "bond_A": 2.231, "bader_charge_e": 1.41}, "Hf": {"coordination": 4.1, "bond_A": 2.049, "bader_charge_e": 2.34}, "N": {"coordination": 3.1, "bond_A": 1.932, "bader_charge_e": -1.72}}, "mean_stress_in_the_plane_GPa": -15.6}, "gap_eV": {"r²SCAN+rVV10": 1.87, "HSE06": 2.62}}}}, "r²SCAN+rVV10_structure_at_the_top_by_the_layered_hexagonal_structure": {"cell_A": [[10.043, 0.0, 0.0], [0.0, 11.597, 0.0], [0.0, 0.0, 10.017]], "fractional_positions": {"Ga": "0.0042 0.0222 0.9860; 0.1627 0.2554 0.9703; 0.0004 0.1585 0.2474; 0.9847 0.9979 0.4557; 0.1601 0.2528 0.4691; 0.9904 0.1681 0.6918; 0.1506 0.4179 0.7056; 0.9961 0.6814 0.2082; 0.1632 0.9222 0.2269; 0.9890 0.5022 0.4622; 0.9908 0.6679 0.7283; 0.1576 0.9276 0.7169; 0.3336 0.1634 0.2357; 0.5018 0.4018 0.2364; 0.5105 0.2465 0.4923; 0.3337 0.4954 0.9671; 0.5105 0.7268 0.9491; 0.5013 0.9200 0.2229; 0.5198 0.7463 0.4921; 0.5081 0.9087 0.7178; 0.8390 0.2454 0.9763; 0.6642 0.1604 0.2193; 0.6726 0.9960 0.4768; 0.8261 0.2434 0.4648; 0.6768 0.1608 0.7347; 0.8425 0.4102 0.7165; 0.6666 0.4925 0.9555; 0.8310 0.9267 0.1873; 0.6776 0.4998 0.4900; 0.8281 0.7578 0.4715; 0.6938 0.6697 0.7259; 0.8408 0.9285 0.7533", "Ca": "0.1655 0.4109 0.2226; 0.3336 0.0006 0.9703; 0.3382 0.0003 0.4730; 0.3213 0.1675 0.7138; 0.5086 0.4190 0.7169; 0.3414 0.6705 0.7237; 0.6490 0.0009 0.9668; 0.8281 0.7611 0.9664", "Hf": "0.9975 0.4993 0.9722; 0.1741 0.7605 0.9490; 0.1557 0.7505 0.4889; 0.5015 0.2554 0.9666; 0.3401 0.6692 0.2223; 0.3346 0.4932 0.4750; 0.8273 0.4089 0.2235; 0.6702 0.6637 0.2219", "N": "0.9950 0.9993 0.2246; 0.1644 0.2266 0.2519; 0.9910 0.1621 0.4716; 0.1470 0.4229 0.4555; 0.9999 0.0088 0.7176; 0.1349 0.2637 0.6878; 0.0038 0.1813 0.9682; 0.1732 0.4179 0.9760; 0.9794 0.5208 0.1916; 0.1620 0.7533 0.2217; 0.9825 0.6618 0.4740; 0.1412 0.9129 0.4494; 0.9944 0.5035 0.7427; 0.1461 0.7605 0.7154; 0.0146 0.6677 0.9620; 0.1425 0.9190 0.9944; 0.3366 0.9974 0.2242; 0.4970 0.2442 0.2035; 0.3387 0.1948 0.4720; 0.5197 0.4110 0.4826; 0.3315 0.9732 0.7160; 0.5203 0.2360 0.7554; 0.3214 0.1875 0.9770; 0.4978 0.4277 0.9665; 0.3567 0.5001 0.2542; 0.5066 0.7599 0.2342; 0.3423 0.6737 0.4608; 0.5235 0.9043 0.4931; 0.3099 0.4908 0.6849; 0.5357 0.7425 0.7091; 0.3403 0.6546 0.9904; 0.4896 0.8778 0.9475; 0.6636 0.9970 0.2227; 0.8354 0.2357 0.2364; 0.6636 0.1610 0.4524; 0.8346 0.4123 0.4532; 0.6740 0.0010 0.7212; 0.8288 0.2513 0.7062; 0.6786 0.1826 0.0018; 0.8233 0.4083 0.9889; 0.6561 0.4871 0.2298; 0.8372 0.7630 0.2134; 0.6768 0.6593 0.4453; 0.8308 0.9153 0.4708; 0.7005 0.5113 0.7163; 0.8418 0.7623 0.7240; 0.6592 0.6448 0.9998; 0.8493 0.9437 0.9699"}}, "run_times": ["one route's r²SCAN+rVV10 relaxations and elastic bands in our DFT code, with starts and steps from PET-MAD (96 atoms): 974 s on 8 vCPUs (AMD EPYC 9755).", "a search for paths with PET-MAD, and its r²SCAN+rVV10 saddles in our DFT code, 2 runs (96 atoms): 1,855 to 5,285 s each on 16 vCPUs (Intel Xeon 6975P-C).", "r²SCAN+rVV10 single points in our DFT code, with a search for lower electronic states and Bader charges (96 atoms): 971 s on 8 vCPUs (AMD EPYC 9755).", "the phases, bands and saddle relaxed again in r²SCAN, in our DFT code, with steps from PET-MAD (96 atoms): 873 s on 8 vCPUs (AMD EPYC 9755).", "r²SCAN single points in our DFT code, with a search for lower electronic states (96 atoms): 440 s on 8 vCPUs (AMD EPYC 9755).", "the phases, bands and saddle relaxed again in PBEsol, in our DFT code, with steps from PET-MAD (96 atoms): 569 s on 8 vCPUs (AMD EPYC 9755).", "PBEsol single points in our DFT code, with a search for lower electronic states (96 atoms): 101 s on 8 vCPUs (AMD EPYC 9755).", "the phases, bands and saddle relaxed again in LDA, in our DFT code, with steps from PET-MAD (96 atoms): 1,155 s on 8 vCPUs (AMD EPYC 9755).", "LDA single points in our DFT code, with a search for lower electronic states (96 atoms): 107 s on 8 vCPUs (AMD EPYC 9755).", "HSE06 single points in our DFT code, with a search for lower electronic states (96 atoms): 36 s on one H100.", "r²SCAN+rVV10 single points in our DFT code, with a search for lower electronic states and Berry phases (96 atoms): 843 s on 8 vCPUs (AMD EPYC 9755).", "r²SCAN single points in our DFT code, with a search for lower electronic states and Berry phases (96 atoms): 784 s on 8 vCPUs (AMD EPYC 9755).", "PBEsol single points in our DFT code, with a search for lower electronic states and Berry phases (96 atoms): 249 s on 8 vCPUs (AMD EPYC 9755).", "LDA single points in our DFT code, with a search for lower electronic states and Berry phases (96 atoms): 219 s on 8 vCPUs (AMD EPYC 9755)."]}